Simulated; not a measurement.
{"formula": "Co3Ir", "space_group": "Pm-3m", "property": "magnetocrystalline anisotropy and orbital moments", "method": {"name": "r²SCAN with spin–orbit coupling, by second variation with a local stand-in for r²SCAN's exchange–correlation kernel in the spins' response", "program": "dft", "known_error": "We haven't tested its orbital moments against measurements."}, "notes": ["Orbital moments are means over a site's atoms, within atomic spheres, in second variation, and positive where parallel to the atom's spin.", "The finest k-mesh has 686 points, with 40 empty bands and a smearing of 0.1 eV.", "The remaining notes are on the crystal's structure and ground state.", "r²SCAN puts the magnetic metals Cr, Fe and Co too low in energy beside many of their compounds, so one that has been made can seem unstable, most of all where that element is among its competing phases.", "The magnetic orders were compared without spin–orbit coupling, which is strong on Ir, and can change which is lowest.", "r²SCAN can give a metal moments that are too large, or that the real one lacks, and can choose the wrong order."], "values": {"anisotropy_constant_MJ_per_m3": null, "spin_magnetisation_T": 1.68, "orbital_moments_μB": {"spins along a": {"Co": 0.082, "Ir": 0.11}}}, "structure": {"cell": {"a": 3.639}, "sites": [["Co", "3c", 0, 0.5, 0.5], ["Ir", "1a", 0, 0, 0]], "relaxed_in": "r²SCAN", "starting_structure": "a calculated one from the Materials Project"}, "ground_state": {"method": "r²SCAN", "program": "dft", "energy_above_hull_meV_per_atom": 18, "magnetic_order": "ferromagnetic"}, "notes_on_the_results": {"notes": ["Spin–orbit coupling is added to the collinear state by second variation. In r²SCAN the spin moments within atomic spheres are Co 2.13, Ir 0.83 μB.", "The crystal and its order are cubic, so to second order in the coupling no direction is favoured. The fourth-order constant that is left isn't calculated. In a metal it is usually some hundredths of a MJ/m³, but can be much more where an atom has a large orbital moment."]}, "run_times": {"this_property": ["r²SCAN single point with force-theorem magnetic anisotropy (4 atoms, 686 k-points, spin-polarised): 21 s on 4 vCPUs (AMD EPYC)."]}}